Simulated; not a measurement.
{"formula": "MgW2Rh9", "space_group": "P4/mmm", "property": "orbital make-up of the electronic states", "method": {"name": "r²SCAN, with Löwdin's projections of the states", "program": "our DFT code", "known_error": "In our tests on 61 crystals, our DFT code and VASP agreed within 0.05 eV on a centre and 1 point on a share nine times in ten, but another choice of orbitals often changes a share by 10 to 60% of itself, and typically moves a centre by 0.1 eV, or by 0.3 for an early metal's d and 0.7 for a metal's p."}, "notes": ["Our DFT code projects the states on free atoms' orbitals, made orthogonal by Löwdin's method, and our own script averages over energy, so counts and shares are approximate.", "A shell's centre is the mean energy of the middle 80% of its filled states, over all its element's atoms, and its marks are the means around their 10% and 90% points. Its count includes its share of the bonds, so a formally empty shell has one too.", "Energies are from the Fermi level, and states are counted down to −12 eV, or −17 for W 5d. A shell may have gaps between its marks, so its centre is a mean and needn't be a level. Weight in a distant band can pull a mark far out, and the centre too.", "Densities of states are of both spins, and are converged to about 5%, except beside narrow peaks and in dips. Those at the Fermi level are averaged over about 0.1 eV, so beside a steep edge they take in its tail.", "The rest of the states lies in shells that aren't named, such as most elements' outer s, or in no orbital, as between the atoms. Most metals' empty p shells aren't projected on, so their neighbours' counts and shares take in part of that weight.", "These states are calculated without spin–orbit coupling, which would split W 5d."], "structure": {"cell": {"a": 3.843, "c": 11.507}, "sites": [["Mg", "1a", 0, 0, 0], ["W", "2g", 0, 0, 0.3271], ["Rh", "1c", 0.5, 0.5, 0], ["Rh", "2e", 0, 0.5, 0.5], ["Rh", "2h", 0.5, 0.5, 0.3372], ["Rh", "4i", 0, 0.5, 0.174]], "relaxed_in": "r²SCAN", "starting_structure": "a calculated one from the Alexandria database"}, "values": {"filled_shells": {"W 5d": {"electrons_per_atom": 4.7, "centre_eV": -3.59, "lower_mark_eV": -5.8, "upper_mark_eV": -1.0}, "Rh 4d": {"electrons_per_atom": 8.2, "centre_eV": -3.01, "lower_mark_eV": -5.4, "upper_mark_eV": -0.8}}, "states_at_the_fermi_level_per_eV_per_atom": 0.63, "mean_states_per_eV_per_atom_in_ranges_from_the_fermi_level": {"−1.5 to 0 eV": 1.09, "−0.3 to 0 eV": 0.73, "0 to 0.3 eV": 0.61, "0 to 1.5 eV": 0.76}, "shares_at_the_fermi_level_percent": {"Rh 4d": 72, "W 5d": 12, "the rest": 16}, "states_at_the_fermi_level_per_eV_per_atom_of_its_element": {"W 5d": 0.45, "Rh 4d": 0.6}}, "ground_state": {"method": "r²SCAN", "program": "our DFT code", "energy_above_hull_meV_per_atom": 6, "magnetic_order": "none"}, "notes_on_the_results": {"notes": ["Within 1.5 eV of the Fermi level the density of states, per eV and atom and averaged over about 0.1 eV, is highest (1.46) at −1.25 eV. Within 1.5 eV of the Fermi level it is lowest (0.49) at +0.80 eV."]}, "run_times": {"this_property": ["Our DFT code, r²SCAN single point with density of states (12 atoms, 243 k-points, 1,734-point k-mesh for the density of states): 27 s on 16 vCPUs (AMD EPYC)."]}}